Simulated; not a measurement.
{"formula": "Fr2AgScBr6", "space_group": "Fm-3m", "property": "band gap", "method": {"name": "HSE06, without phonons or spin–orbit coupling, but for the values that name the coupling", "program": "dft"}, "notes": ["The change that spin–orbit coupling makes to the gap is from HSE06 made self-consistent with it.", "The remaining notes are on the crystal's structure and ground state.", "Nearly all the compounds of Fr from which the hull is built are copies of like elements' compounds, so a missing competing phase is likelier than usual."], "values": {"band_gap_eV": 4.12, "gap_type": "indirect", "valence_top_at": "L", "conduction_bottom_at": "X", "least_direct_gap_eV": 4.31, "least_direct_gap_at": "L", "band_gap_with_spin_orbit_eV": 3.98, "least_direct_gap_with_spin_orbit_eV": 4.17}, "structure": {"cell": {"a": 10.96}, "sites": [["Fr", "8c", 0.25, 0.25, 0.25], ["Ag", "4a", 0, 0, 0], ["Sc", "4b", 0.5, 0.5, 0.5], ["Br", "24e", 0.2583, 0, 0]], "relaxed_in": "r²SCAN+rVV10", "starting_structure": "a guess, made by putting other elements into another crystal's structure, with its cell estimated from like compounds, by learned potentials and a fit to DFT's volumes"}, "ground_state": {"method": "r²SCAN+rVV10", "program": "dft", "energy_above_hull_meV_per_atom": 0, "band_gap_eV": 3.19, "band_gap_with_spin_orbit_eV": 3.09, "magnetic_order": "none"}, "notes_on_the_results": {"on_the_method": {"known_error": "In our tests on ten ionic halides to which it gave 4 to 6 eV, HSE06 was 1.1 to 2.6 eV narrower than the measured band gap."}}, "run_times": {"this_property": ["HSE06 single point with band energies, 2 runs (10 atoms, 16 k-points): 18 s (bands at 1 k-point) and 20 s (bands at 2 k-points) on 16 vCPUs (Intel Xeon).", "HSE06+SOC single point with band energies (10 atoms, 16 k-points, bands at 1 k-point): 2.5 min on 32 vCPUs (Intel Xeon).", "Together these used 91 vCPU-minutes."]}}